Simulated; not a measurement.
{"fragment": "Ti(N(CH3)2)2Cl2", "formula": "TiC4H12N2Cl2", "face": "C49-TiSi₂(021)", "about": "Part of a network of reactions for the thermal atomic layer deposition of TiSi2 on itself. The slab was cut from the crystal at rev-vdW-DF2's lattice (a = 3.537, b = 13.585, c = 3.572 Å), and is 8.6 Å thick, with its lowest 56% of atoms held and Si outermost. In rev-vdW-DF2 it had the lowest surface energy, by only 0.1%, of 34 endings of 9 low-index faces that aren't polar, each in its smallest cell, at chemical potentials midway between those of the film's equilibria with its two neighbouring solids. In rev-vdW-DF2's tests of this slab with Cl, CO and an adatom, a finer k-mesh than the energies' moved an energy of adsorption by up to 0.010 eV (0.7%), a wider cell (where the site was the same) by 0.01 eV (0.8%), and more held layers by 0.04 eV (3.3%), where the percentages are of those energies' mean size. By rev-vdW-DF2's static energies this ending would take up more Si even at the film's Si-poor limit, so a lone fragment here binds to a face that would probably be partly covered. The solid TiSi2 of a cycle's reactions is the usual form, against which this one's static energy is -0.015 eV an atom in rev-vdW-DF2. The film is taken to be this form of the crystal, though it may grow in another, or be amorphous.", "method": "Plane-wave PAW DFT. rev-vdW-DF2 made the structures and vibrations, from starts that learned potentials proposed, and r²SCAN+rVV10, optB88-vdW and RPBE are single points on those structures. optB88-vdW is close kin to rev-vdW-DF2, so their agreement shows little, and RPBE has no dispersion, so it binds large fragments too weakly. A star marks what is adsorbed. Each fragment is alone in its cell on a clean face, where a film that grows is crowded and rough. Energies are electronic, with no zero-point energy unless they say so. The slab is Ti30Si60, with its lowest 50 atoms held, in a cell of 1.36 nm² by 25 Å, with a dipole correction. Its k-mesh is 2×2 shifted for structures and 3×3 for energies, which are extrapolated from a Gaussian smearing of 0.2 eV. Each energy had a search for lower electronic states. rev-vdW-DF2's also tested for a magnet, and the other methods have spin only where it found one. Free molecules and solids were relaxed in rev-vdW-DF2 too, in cells and meshes of their own, and each method has one cutoff for them and the slab. Atoms count as bonded within 1.22 times the sum of their covalent radii plus 0.1 Å, and hollows of different stacking aren't told apart. Wavenumbers are with the slab held still, so by the reduced mass the stretch of a bond to one of its atoms is too low, by up to about half where that atom is much the lighter.", "search": "The learned potential PET-MAD relaxed 112 starts, which were made by bringing the free molecule down onto the face, and as that could put its centre on the slab, 72 more that were docked. It then tried 96 changes to the lowest. Another learned potential relaxed 144 more starts. DFT relaxed 5 of the proposed structures.", "known_errors": ["Against 9 binding energies of H, O and small molecules on Ru, Rh and Ir, derived from measurements, the mean absolute error was 0.33 eV (29% of the mean size) in rev-vdW-DF2, 0.49 (43%) in r²SCAN+rVV10, 0.33 (29%) in optB88-vdW and 0.29 (25%) in RPBE. In rev-vdW-DF2, all of them were too strong. RPBE's error is mostly that of NH₃ and two alkanes, which it binds too weakly or not at all. In rev-vdW-DF2, 7 differences between them of over 0.2 eV (0.61 on average) were 25% off, and 100% had the right sign. So rev-vdW-DF2 missed our pass mark (0.2 eV and 25%, with differences under 50% off and 85% right in sign). Trends between faces are barely tested. No measured case had a halogen, a precursor or a large ligand, or was on Mo or a compound.", "In all 26 whole reactions that were checked against tabulated enthalpies (of metal halides, carbonyls and RuO₄), all four methods put the way from the gaseous precursor to the film too far uphill, by a mean 1.6 to 1.9 eV a molecule (47% to 57% of the mean size). Their spread doesn't show this error, and how it's shared among the steps is unknown.", "A random 75 early fragments were searched again, about three times as hard and from another seed. In rev-vdW-DF2 that found a state over 0.1 eV lower (3% of a mean formation energy) in 6 of them, by at most 0.8 eV. The larger ones among them had had about 50 to 65 starts on PET-MAD, where later ones have 112."], "first_starts_that_became_something_else_on_PET-MAD": {"Ti(N(CH3)2)2Cl* + Cl*": 6}, "adsorption_energy_eV": {"reaction": "Ti(N(CH3)2)2Cl2(g) → Ti(N(CH3)2)2Cl2*", "rev-vdW-DF2": -1.69, "r²SCAN+rVV10": -1.89, "optB88-vdW": -1.66, "RPBE": 0.32, "range": "2.21 eV, 159% of their mean size (0.23 eV without RPBE)", "signs": "differ, but only by RPBE's"}, "formation_energy_eV": {"reaction": "Ti(solid) + 4 CH4(g) + 2 NH3(g) + 2 HCl(g) → Ti(N(CH3)2)2Cl2* + 6 H2(g)", "rev-vdW-DF2": -1.65, "r²SCAN+rVV10": -1.57, "optB88-vdW": -1.92, "RPBE": 1.36, "range": "3.28 eV, 202% of their mean size (0.35 eV without RPBE)", "signs": "differ, but only by RPBE's"}, "desorption": {"about": "Whole, by detailed balance with an ideal gas, assuming that every collision sticks with no barrier, on 15 sites a nm². It may react sooner. The adsorbate's atoms vibrate harmonically on a rigid slab, with imaginary modes and those under 50 cm⁻¹ raised to that, which understates the entropy of what is loosely bound.", "°C": [200, 300, 400], "rev-vdW-DF2_zero_point_change_on_adsorbing_eV": 0.08, "free_energy_of_adsorption_at_10_Pa_eV": {"rev-vdW-DF2": [0.02, 0.36, 0.7], "r²SCAN+rVV10": [-0.18, 0.16, 0.5], "optB88-vdW": [0.04, 0.38, 0.72]}, "log10_rate_constant_per_s": {"rev-vdW-DF2": [4.0, 6.9, 8.9], "r²SCAN+rVV10": [1.8, 5.1, 7.4], "optB88-vdW": [4.2, 7.1, 9.1], "range": [2.4, 2.0, 1.7]}, "unbound_at_this_structure_or_too_weakly_bound_for_a_rate_in": ["RPBE"]}, "in_rev-vdW-DF2": {"bonded": "Ti to 2 Si and 1 Ti; N to 1 Si (×2); Cl to 1 Si and 1 Ti", "bonds_to_the_slab_Å": {"Ti1–Si(s)": [2.65, 2.65], "Ti1–Ti(s)": [2.95], "N6–Si(s)": [1.89], "N15–Si(s)": [1.89], "Cl21–Si(s)": [2.45], "Cl21–Ti(s)": [2.72]}, "own_bonds_Å": {"Ti1–N6": 2.1, "C2–N6": 1.47, "N6–C7": 1.48, "Ti1–N15": 2.1, "C11–N15": 1.48, "N15–C16": 1.47, "Ti1–Cl20": 2.31, "Ti1–Cl21": 2.36}, "bader_charge_e": -0.96, "bader_charges_e": {"Ti1": 1.62, "C2": 0.29, "N6": -1.37, "C7": 0.28, "C11": 0.28, "N15": -1.37, "C16": 0.29, "Cl20": -0.61, "Cl21": -0.66}, "work_function_eV": {"clean": 4.95, "with_it": 4.38}, "d_band_centre_of_the_bonded_atoms_when_clean_eV": 1.01, "largest_move_of_a_slab_atom_Å": 0.4, "wavenumbers_cm-1": "52 61 77 84 103 124 143 145 170 175 183 195 206 245 250 253 262 264 274 277 307 317 364 450 451 488 496 874 878 1010 1012 1060 1062 1097 1102 1119 1122 1203 1205 1376 1377 1400 1404 1412 1420 1420 1424 1431 1437 1441 1441 2899 2903 2909 2910 2971 2973 2977 2979 3010 3011 3012 3018", "poses_and_their_eV_above_it_on_the_structures_mesh": [["Ti to 2 Si and 1 Ti; N to 1 Si (×2); Cl to 1 Si and 1 Ti", 0.0], ["Ti to 4 Si and 1 Ti; N to 1 Si (×2); Cl to 1 Si", 0.04], ["Ti to 2 Si and 1 Ti; N to 1 Si (×2); Cl to 1 Si and 1 Ti", 0.11]], "structure_Å": "Ti1 0.00 0.00 1.84; C2 2.89 0.45 2.66; H3 2.76 1.44 2.20; H4 2.64 0.50 3.73; H5 3.95 0.16 2.54; N6 2.02 -0.54 1.99; C7 2.20 -1.87 2.61; H8 1.52 -2.60 2.14; H9 3.23 -2.22 2.47; H10 1.97 -1.81 3.69; C11 -2.18 1.90 2.61; H12 -2.09 1.68 3.68; H13 -2.67 2.87 2.46; H14 -2.80 1.13 2.13; N15 -0.83 1.92 1.99; C16 0.02 2.93 2.66; H17 1.02 2.93 2.22; H18 0.09 2.69 3.73; H19 -0.41 3.94 2.53; Cl20 -0.23 -0.26 4.12; Cl21 -1.51 -1.75 1.40; Ti(s) -0.62 -0.71 -0.95; Si(s) -0.87 1.80 0.11; Si(s) 1.91 -0.60 0.11; Si(s) -2.45 -2.83 -0.59"}, "doubts": ["Some of these results are doubtful; see the notes after them."], "notes_on_the_results": {"doubts": ["In DFT 1 of its 5 starts didn't stay whole, and the lowest of those became Ti(N(CH3)2)2Cl* + Cl*, so this minimum may be a high and short-lived one, whose energy is no guide to how strongly the face binds it."]}, "run_times": ["a search for a fragment's poses with the learned potential PET-MAD (111 atoms): 1,266 s on 16 vCPUs (AMD EPYC).", "relaxations with a learned potential, and not DFT (111 atoms): 31 s on one shared H100.", "rev-vdW-DF2 relaxation of a slab, 6 runs (90 to 111 atoms): 52 to 483 s each on 16 vCPUs (AMD EPYC, Intel Xeon).", "rev-vdW-DF2 single point on a slab, with a search for lower electronic states, 4 runs (90 to 111 atoms): 31 to 574 s each on 16 vCPUs (AMD EPYC, Intel Xeon).", "r²SCAN+rVV10 single point on a slab, with a search for lower electronic states, 2 runs (90 to 111 atoms): 119 to 175 s each on 16 vCPUs (AMD EPYC).", "optB88-vdW single point on a slab, with a search for lower electronic states, 2 runs (90 to 111 atoms): 33 to 78 s each on 16 vCPUs (AMD EPYC, Intel Xeon).", "RPBE single point on a slab, with a search for lower electronic states, 2 runs (90 to 111 atoms): 44 to 84 s each on 16 vCPUs (AMD EPYC, Intel Xeon).", "rev-vdW-DF2 force constants of an adsorbate by finite differences in the DFT code, 4 runs (111 atoms): 564 to 1,032 s each on 16 vCPUs (AMD EPYC, Intel Xeon)."]}